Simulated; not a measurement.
{"formula": "BiF5", "space_group": "C2/c", "property": "spin–orbit splittings at the band edges", "method": {"name": "r²SCAN with spin–orbit coupling", "program": "dft", "known_error": "In our tests on 11 semiconductors with no atom heavier than tellurium, r²SCAN's split-off energies were typically 5% under the measured ones (in Carrier and Wei, arXiv:cond-mat/0403409), while its gaps are usually too narrow, and its spin splittings have had only one test against measurement (Sakano et al., arXiv:1205.3005)."}, "notes": ["The bands, and so the gap, were made self-consistent with spin–orbit coupling, with no atom moved.", "The crystal has an inversion, which with time reversal keeps every level twofold, so no band's spins are split.", "The remaining notes are on the crystal's structure and ground state.", "The gap of a halide in r²SCAN+rVV10 is typically 25 to 35% too narrow, by our tests."], "values": {"r²SCAN_gap_without_the_coupling_eV": 2.82, "r²SCAN_gap_with_the_coupling_eV": 2.86, "valence_top_at": "Γ", "conduction_bottom_at": "Γ", "valence_spin_splitting_meV": 0, "valence_spin_splitting_coefficient_α_eV_Å": 0, "conduction_spin_splitting_meV": 0, "conduction_spin_splitting_coefficient_α_eV_Å": 0}, "structure": {"cell": {"a": 5.129, "b": 9.486, "c": 7.578, "beta": 104.57}, "sites": [["Bi", "4c", 0.25, 0.25, 0], ["F", "4e", 0, 0.6706, 0.25], ["F", "8f", 0.055, 0.1467, 0.4486], ["F", "8f", 0.1739, 0.412, 0.1401]], "relaxed_in": "r²SCAN+rVV10", "starting_structure": "a calculated one from the Materials Project"}, "ground_state": {"method": "r²SCAN+rVV10", "program": "dft", "energy_above_hull_meV_per_atom": 17, "magnetic_order": "none"}, "notes_on_the_results": {"notes": ["Without the coupling, neither edge is a threefold level that lies clear of the other bands, so no split-off energy is given.", "The remaining notes are on the crystal's structure and ground state.", "The crystal's relaxation began in space group P2_1/c with 24 atoms in the primitive cell, and ended within 0.03 Å of the higher symmetry of space group C2/c.", "The crystal lies 17 meV per atom above another structure of this formula, a measured one (COD 1537392) in space group I4/m."]}, "run_times": {"this_property": ["r²SCAN single point, 2 runs (12 atoms): 10 s (60 k-points) and 26 s (245 k-points) on 4 vCPUs (Intel Xeon).", "r²SCAN single point with band energies (12 atoms, 60 k-points, bands at 114 k-points): 6 s on 16 vCPUs (AMD EPYC).", "r²SCAN single point with band energies (12 atoms, 60 k-points, bands at 29 k-points): 13 s on 4 vCPUs (Intel Xeon).", "r²SCAN+SOC single point with band energies (12 atoms, 60 k-points, with a search for the band edges over many further k-points): 13 s on 16 vCPUs (Intel Xeon).", "Together these used 8.3 vCPU-minutes."]}}